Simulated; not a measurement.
{"formula": "Ca2Ni16In", "space_group": "R3m", "property": "Bader charges", "method": {"name": "r²SCAN, with Bader's analysis of the density", "program": "our DFT code", "known_error": "In our tests on over 100 crystals, our DFT code's and VASP's mean charges of an element differed by 0.01 e in the median, and by about 0.3 e at most, in perchlorates, where our DFT code's match a calculation with all the electrons."}, "notes": ["Sites are numbered by element in the order of the structure's list, and are given only where an element's atoms differ by 0.05 e or more.", "A Bader charge is not an oxidation state: in a salt it's usually smaller, and in an alloy it also counts how the atoms share the space.", "Our own script averages the atoms' charges, and gives any maximum of the density on a bond between two like atoms of a non-metal or metalloid to those atoms.", "Electrons between the atoms, as in an electride, count as an atom's unless the density has a maximum there.", "The remaining notes are on the crystal's structure and ground state.", "r²SCAN can give a metal moments that are too large, or that the real one lacks, and can choose the wrong order."], "structure": {"cell": {"a": 8.344, "c": 12.058}, "sites": [["Ca", "3a", 0, 0, 0], ["Ca", "3a", 0, 0, 0.3041], ["Ni", "3a", 0, 0, 0.5399], ["Ni", "9b", 0.1624, 0.8376, 0.4811], ["Ni", "9b", 0.1684, 0.8316, 0.137], ["Ni", "9b", 0.1679, 0.8321, 0.8264], ["Ni", "18c", -0.0003, 0.2976, 0.6469], ["In", "3a", 0, 0, 0.7444]], "relaxed_in": "r²SCAN", "starting_structure": "a calculated one from the Alexandria database"}, "values": {"mean_charges_e": {"Ca": 1.36, "Ni": -0.2, "In": 0.54}, "charges_of_unlike_sites_e": {"Ni1": -0.07, "Ni2": -0.23, "Ni3": -0.23, "Ni4": -0.27, "Ni5": -0.17}, "mean_basin_volumes_Å3": {"Ca": 12.1, "Ni": 12.7, "In": 14.7}}, "ground_state": {"method": "r²SCAN", "program": "our DFT code", "energy_above_hull_meV_per_atom": 40, "magnetic_order": "ferromagnetic"}, "run_times": {"this_property": ["Our DFT code, r²SCAN single point with Bader charges (19 atoms, 400 k-points, spin-polarised): 75 s on 16 vCPUs (AMD EPYC)."]}}